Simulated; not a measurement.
{"formula": "CsSnI3", "space_group": "Pnma", "property": "relaxed structure and ground state", "method": {"name": "AM05", "program": "VASP 6.6.1", "in_general": "The crystal is relaxed with density functional theory in VASP, a plane-wave PAW code, using AM05, a GGA functional, with spin. DFT starts from a learned potential's guess (PET-MAD or PET-OMat) where that lies near the starting structure, and from the starting structure too where the guess goes far. A few collinear magnetic orders are tried wherever a moment survives, and the relaxation keeps the starting symmetry unless such an order lowers it. All this is at 0 K, for perfectly ordered crystals, without zero-point energy, spin–orbit coupling, a Hubbard U or long-range dispersion forces. VASP gives the energies, forces and stresses, and our own optimiser moves the atoms and the cell, with the stress corrected for the finite cutoff.", "caveats": ["Spin–orbit coupling, which is left out, may narrow this gap. In our tests on 207 iodides, pooled over methods from PBE and r²SCAN to hybrids and G₀W₀, it took 0.2 eV off the gap in the median, and up to 0.5.", "Two forms have this group. This is the black perovskite, and the yellow form is calculated apart."]}, "values": {"volume_Å3_per_atom": 46.97, "density_g_per_cm3": 4.47, "formation_energy_eV_per_atom": -0.931, "band_gap_eV": 0.62, "least_direct_gap_eV": 0.62, "magnetic_order": "none"}, "structure": {"cell": {"a": 8.835, "b": 12.375, "c": 8.591}, "sites": [["Cs", "4c", 0.0552, 0.25, 0.5163], ["Sn", "4a", 0, 0, 0], ["I", "4c", -0.005, 0.25, 0.0567], ["I", "8d", 0.211, 0.5295, 0.2907]], "relaxed_in": "AM05", "starting_structure": "a calculated one from the Materials Project", "before_relaxation": {"space_group": "Pnma", "cell": {"a": 8.678, "b": 12.624, "c": 8.73}, "sites": [["Cs", "4c", 0.005, 0.25, 0.4906], ["Sn", "4a", 0, 0, 0], ["I", "4c", 0.0004, 0.25, 0.0198], ["I", "8d", 0.2024, 0.5083, 0.2972]]}}, "notes_on_the_results": {"notes": ["Relaxed CsSnI₃: space group Pnma, 20 atoms in the primitive cell, 46.97 Å³ per atom, 4.47 g/cm³", "Neighbours: Cs has 9 I at 3.94 to 4.67 Å [1 more I at 4.99 Å]. Sn has 6 I (2 at 3.13 and 4 at 3.14 Å) [SnI₆ octahedron]. I1 has 2 Sn at 3.13 Å (162° apart) and 3 Cs (1 at 3.94, 1 at 3.98 and 1 at 4.67 Å). I2 has 2 Sn at 3.14 Å (158° apart) and 3 Cs (1 at 3.97, 1 at 4.16 and 1 at 4.20 Å).", "DFT ends in this structure both from the starting structure and from a learned potential's guess.", "Formation energy: −0.931 eV per atom, from bcc Cs (space group Im-3m), grey Sn (space group Fd-3m) and solid I₂ (space group Cmce).", "Magnetism: no moments survive from a start with parallel spins.", "Band gap (AM05): 0.62 eV, direct, at Γ. Spin–orbit coupling, which is left out, may narrow this gap. In our tests on 207 iodides, pooled over methods from PBE and r²SCAN to hybrids and G₀W₀, it took 0.2 eV off the gap in the median, and up to 0.5."]}, "run_times": {"this_calculation": ["VASP, AM05 single point, 2 runs (20 atoms, 8 k-points, spin-polarised, light settings): 2.3 to 2.7 min each on 32 vCPUs (AMD EPYC).", "The learned potential PET-OMat, finite-difference Hessian to precondition DFT's relaxation, 3 runs (20 atoms): 9 to 14 s each on 4 vCPUs, summing to 32 s.", "VASP, AM05 relaxation, 3 runs (20 atoms): from 7.2 min (18 k-points, 4 steps) to 25 min (8 k-points, 9 steps) on 32 vCPUs, summing to 42 min.", "VASP, AM05 single point with band energies (20 atoms, 24 k-points, bands at 56 k-points): 8.0 min on 32 vCPUs (AMD EPYC).", "Together these used 30 vCPU-hours."]}}